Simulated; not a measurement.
{"series": "Core levels of the products of the adsorption of MoF6 on wurtzite ZnO(10-10)", "what_changes": "how the surface is ended", "about": "These values are gathered from the members' own records, and the series may have further members that aren't given here. A pair of members is compared in the methods that have both. The methods disagree on it if two put it in opposite orders, each by more than any stated margin, and it's otherwise too close to tell if one is within that margin. Signs are counted likewise. A percentage is null where the mean size is within the margin. Agreement between methods doesn't show that they're right.", "quantities": [{"quantity": "F 1s binding energy from the clean face's vacuum level, in eV", "methods_and_checks": ["Plane-wave PAW DFT in VASP 6.6.1, as the difference of total energies with and without a core hole, corrected on a surface for the hole's periodic images. Each functional takes the same structure, which r²SCAN+rVV10 in our DFT code relaxed, mostly from a learned potential's proposal. Each element's binding energies are tied to one measured line, so the functionals' agreement on their size shows little, and it's their changes between members that test them. The runs have a frozen core, and on our test molecules r²SCAN's 2p shifts of Al, Si, P and S were on average 6 to 7% larger than all-electron PySCF's, by up to 0.6 eV, and some metals' were off by as large a share or more. A small shift whose initial- and final-state parts nearly cancel can be off by a larger one. A member with unlike atoms of an element gives the sort that its note names. Unless the quantity names an element, that atom can be of another element from one member to the next, as the one that binds comes first. Outside metals each face has its own zero, its vacuum level, so a change of binding energy between faces includes that of their potentials, and spectra wouldn't show it as it stands. Members can differ in their site and coverage, and their own records have the known errors."], "members": [{"member": "bare wurtzite ZnO(10-10)", "note": "1s of F, bonded to 3 Zn of the surface; its sort is unchecked against measurements", "r²SCAN": 690.33, "HSE06": 690.25, "PBEsol": 690.23}, {"member": "fluorinated wurtzite ZnO(10-10), with 11.9 F per nm²", "note": "1s of F, bonded to 2 Zn of the surface; its sort is unchecked against measurements", "r²SCAN": 691.9, "HSE06": 691.95, "PBEsol": 691.66}, {"member": "hydroxylated wurtzite ZnO(10-10), with 3.0 terminal OH, 3.0 bridging OH and 3.0 H₂O per nm²", "note": "1s of F in F6Mo, bonded to Mo, and to Zn of the surface; its sort is unchecked against measurements", "r²SCAN": 688.99, "HSE06": 689.01, "PBEsol": 688.88}], "agreement": {"margin": 0.1, "all methods": {"on_each_member's_sign": {"agree": 3, "disagree": 0}, "on_each_pair's_order": {"agree": 3, "disagree": 0}}, "HSE06 against r²SCAN": {"on_each_member's_sign": {"agree": 3, "disagree": 0}, "on_each_pair's_order": {"agree": 3, "disagree": 0}, "mean_difference": -0.00333, "mean_absolute_difference_as_percent_of_the_mean_size": 0.0, "mean_absolute_difference_in_changes_between_members_as_percent_of_their_mean_size": 4.5}, "PBEsol against r²SCAN": {"on_each_member's_sign": {"agree": 3, "disagree": 0}, "on_each_pair's_order": {"agree": 3, "disagree": 0}, "mean_difference": -0.15, "mean_absolute_difference_as_percent_of_the_mean_size": 0.0, "mean_absolute_difference_in_changes_between_members_as_percent_of_their_mean_size": 4.8}}}, {"quantity": "shift from free MoF6's F bonded to Mo, in eV", "methods_and_checks": ["Plane-wave PAW DFT in VASP 6.6.1, as the difference of total energies with and without a core hole, corrected on a surface for the hole's periodic images. Each functional takes the same structure, which r²SCAN+rVV10 in our DFT code relaxed, mostly from a learned potential's proposal. Each element's binding energies are tied to one measured line, so the functionals' agreement on their size shows little, and it's their changes between members that test them. The runs have a frozen core, and on our test molecules r²SCAN's 2p shifts of Al, Si, P and S were on average 6 to 7% larger than all-electron PySCF's, by up to 0.6 eV, and some metals' were off by as large a share or more. A small shift whose initial- and final-state parts nearly cancel can be off by a larger one. A member with unlike atoms of an element gives the sort that its note names. Unless the quantity names an element, that atom can be of another element from one member to the next, as the one that binds comes first. Outside metals each face has its own zero, its vacuum level, so a change of binding energy between faces includes that of their potentials, and spectra wouldn't show it as it stands. Members can differ in their site and coverage, and their own records have the known errors."], "members": [{"member": "bare wurtzite ZnO(10-10)", "note": "1s of F, bonded to 3 Zn of the surface; counted from free MoF6's F bonded to Mo; its sort is unchecked against measurements", "r²SCAN": -2.81, "HSE06": -2.96, "PBEsol": -2.87}, {"member": "fluorinated wurtzite ZnO(10-10), with 11.9 F per nm²", "note": "1s of F, bonded to 2 Zn of the surface; counted from free MoF6's F bonded to Mo; its sort is unchecked against measurements", "r²SCAN": -1.25, "HSE06": -1.26, "PBEsol": -1.43}, {"member": "hydroxylated wurtzite ZnO(10-10), with 3.0 terminal OH, 3.0 bridging OH and 3.0 H₂O per nm²", "note": "1s of F in F6Mo, bonded to Mo, and to Zn of the surface; counted from free MoF6's F bonded to Mo; its sort is unchecked against measurements", "r²SCAN": -4.15, "HSE06": -4.2, "PBEsol": -4.21}], "agreement": {"margin": 0.1, "all methods": {"on_each_member's_sign": {"agree": 3, "disagree": 0}, "on_each_pair's_order": {"agree": 3, "disagree": 0}}, "HSE06 against r²SCAN": {"on_each_member's_sign": {"agree": 3, "disagree": 0}, "on_each_pair's_order": {"agree": 3, "disagree": 0}, "mean_difference": -0.07, "mean_absolute_difference_as_percent_of_the_mean_size": 2.6, "mean_absolute_difference_in_changes_between_members_as_percent_of_their_mean_size": 4.8}, "PBEsol against r²SCAN": {"on_each_member's_sign": {"agree": 3, "disagree": 0}, "on_each_pair's_order": {"agree": 3, "disagree": 0}, "mean_difference": -0.1, "mean_absolute_difference_as_percent_of_the_mean_size": 3.7, "mean_absolute_difference_in_changes_between_members_as_percent_of_their_mean_size": 4.1}}}, {"quantity": "shift from the substrate's own line, of a surface atom that the species has changed, in eV", "methods_and_checks": ["Plane-wave PAW DFT in VASP 6.6.1, as the difference of total energies with and without a core hole, corrected on a surface for the hole's periodic images. Each functional takes the same structure, which r²SCAN+rVV10 in our DFT code relaxed, mostly from a learned potential's proposal. Each element's binding energies are tied to one measured line, so the functionals' agreement on their size shows little, and it's their changes between members that test them. The runs have a frozen core, and on our test molecules r²SCAN's 2p shifts of Al, Si, P and S were on average 6 to 7% larger than all-electron PySCF's, by up to 0.6 eV, and some metals' were off by as large a share or more. A small shift whose initial- and final-state parts nearly cancel can be off by a larger one. A member with unlike atoms of an element gives the sort that its note names. Unless the quantity names an element, that atom can be of another element from one member to the next, as the one that binds comes first. Outside metals each face has its own zero, its vacuum level, so a change of binding energy between faces includes that of their potentials, and spectra wouldn't show it as it stands. Members can differ in their site and coverage, and their own records have the known errors."], "members": [{"member": "bare wurtzite ZnO(10-10)", "note": "2p3/2 of surface Zn bonded to 2 O, and to 2 F of the species; its sort is unchecked against measurements", "r²SCAN": 0.94, "HSE06": 1.01, "PBEsol": 0.87}, {"member": "fluorinated wurtzite ZnO(10-10), with 11.9 F per nm²", "note": "2p3/2 of surface Zn bonded to 2 F and O, and to 2 F of the species; its sort is unchecked against measurements", "r²SCAN": 0.99, "HSE06": 1.07, "PBEsol": 0.84}, {"member": "hydroxylated wurtzite ZnO(10-10), with 3.0 terminal OH, 3.0 bridging OH and 3.0 H₂O per nm²", "note": "2p3/2 of surface Zn bonded to 3 O, and to 3 F of the species; its sort is unchecked against measurements", "r²SCAN": 0.26, "HSE06": 0.27, "PBEsol": 0.18}], "agreement": {"margin": 0.1, "all methods": {"on_each_member's_sign": {"agree": 3, "disagree": 0}, "on_each_pair's_order": {"agree": 2, "disagree": 0, "too_close_to_tell": 1}}, "HSE06 against r²SCAN": {"on_each_member's_sign": {"agree": 3, "disagree": 0}, "on_each_pair's_order": {"agree": 2, "disagree": 0, "too_close_to_tell": 1}, "mean_difference": 0.0533, "mean_absolute_difference_as_percent_of_the_mean_size": 7.3, "mean_absolute_difference_in_changes_between_members_as_percent_of_their_mean_size": 9.6}, "PBEsol against r²SCAN": {"on_each_member's_sign": {"agree": 3, "disagree": 0}, "on_each_pair's_order": {"agree": 2, "disagree": 0, "too_close_to_tell": 1}, "mean_difference": -0.1, "mean_absolute_difference_as_percent_of_the_mean_size": 13.7, "mean_absolute_difference_in_changes_between_members_as_percent_of_their_mean_size": 11.0}}}]}